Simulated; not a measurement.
{"formula": "Cd5(AsO4)3Cl", "space_group": "P6_3/m", "property": "band gap", "method": {"name": "HSE06, without phonons or spin–orbit coupling, but for the values that name the coupling", "program": "dft", "known_error": "In our tests on 31 oxides and halides of Zn, Cd, Ga, In, Ge, Sn or Sb, HSE06's gap was nearly always narrower than the measured one, by 0.55 eV on average."}, "structure": {"cell": {"a": 10.099, "c": 6.534}, "sites": [["Cd", "4f", "1/3", "2/3", 0.0025], ["Cd", "6h", 0.2744, 0.0337, 0.25], ["As", "6h", 0.4062, 0.3815, 0.25], ["O", "6h", 0.1599, 0.643, 0.25], ["O", "6h", 0.539, 0.1407, 0.25], ["O", "12i", 0.0825, 0.3443, 0.5463], ["Cl", "2a", 0, 0, 0.25]], "relaxed_in": "r²SCAN", "starting_structure": "a calculated one from the Materials Cloud three-dimensional crystals database, as copied in the data set Massive Atomic Diversity"}, "values": {"band_gap_eV": 2.92, "gap_type": "direct", "valence_top_at": "Γ", "conduction_bottom_at": "Γ", "least_direct_gap_eV": 2.92, "band_gap_with_spin_orbit_eV": 2.92}, "ground_state": {"method": "r²SCAN", "program": "dft", "energy_above_hull_meV_per_atom": 0, "band_gap_eV": 1.99, "magnetic_order": "none"}, "notes_on_the_results": {"notes": ["Spin–orbit coupling doesn't change the gap in r²SCAN on this structure, and so is taken not to change HSE06's."]}, "run_times": {"this_property": ["HSE06 single point with band energies (42 atoms, 36 k-points, bands at 1 k-point): 51 s on 32 vCPUs (AMD EPYC).", "r²SCAN+SOC single point with band energies (42 atoms, 36 k-points, with a search for the band edges over many further k-points): 44 s on 16 vCPUs (AMD EPYC).", "Together these used 39 vCPU-minutes.", "Of these, the runs added for a study of the band edges with spin–orbit coupling (methods run: r²SCAN+SOC) used 12 vCPU-minutes.", "A calculation may also rest on runs that weren't added for it."]}}